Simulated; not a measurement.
{"formula": "Hf2PdPt", "space_group": "Amm2", "property": "optical response and colour of a metal", "method": {"name": "r²SCAN", "program": "dft", "known_error": "In our tests on 21 metals, its reflectance near 633 nm missed the measured one by 4 percentage points in the median, but by 19 to 28 in copper, TiN and AuAl₂, and in an earlier test by 38 in VN."}, "notes": ["The spectrum is that of independent particles, without local fields or spin–orbit coupling. The free electrons' damping isn't calculated, but taken as 0.1 eV. The transitions between bands are smeared by 0.1 eV, and their lifetimes, which would smooth peaks and dips, are left out.", "A reflectance is a flat surface's at normal incidence, and the colour is that of its mirror reflection in daylight. They and ε are means over polarisations. The film is free-standing and has that mean ε, and the sunlight is AM1.5G. The sphere is far smaller than the wavelength, and a value for a range is a mean over photon energy.", "The lowest plasmon is taken as the first energy at which ε₁ rises through zero with an ε₂ under 2, or under 5 if that zero is sharp. The strongest peak of energy loss can lie far higher. Over 8 eV ε₁ often grazes zero, so the plasmon can be many eV wide, and another zero could have counted. Its energy hasn't been tested against measurement."], "structure": {"cell": {"a": 4.305, "b": 3.348, "c": 10.304}, "sites": [["Hf", "2a", 0, 0, 0], ["Hf", "2b", 0.5, 0, 0.2832], ["Pd", "2a", 0, 0, 0.7326], ["Pt", "2b", 0.5, 0, 0.5505]], "relaxed_in": "r²SCAN", "starting_structure": "a calculated one from the Open Quantum Materials Database"}, "values": {"unscreened_plasma_energy_of_free_electrons_eV": 3.8, "least_unscreened_plasma_energy_over_polarisations_eV": 3.43, "polarisation_of_plasmon_and_onset": "along b", "lowest_plasmon_eV": 13.32, "interband_onset_eV": null, "reflectance_percent": {"450 nm": 46, "550 nm": 51, "633 nm": 56, "650 nm": 57}, "permittivity_at_633_nm": {"ε1": -3.9, "ε2": 19}, "interband_ε2": {"0.5 eV": 46, "0.75 eV": 52, "1 eV": 43, "1.25 eV": 32, "1.5 eV": 28, "2 eV": 18, "3 eV": 10, "5 eV": 12}, "plasmonic_quality_−ε1/ε2_at_633_nm": 0.21, "colour_CIELAB": {"L*": 77, "a*": 1, "b*": 6, "C*": 6}, "sunlight_absorbed_by_an_opaque_piece_percent": 43, "daylight_through_a_10_nm_film_percent": 29, "width_of_hyperbolic_range_eV": 0.0, "absorption_of_a_small_sphere_in_water_um2_per_um3": {"400 to 700 nm": 18, "700 to 1350 nm": 4.8}, "mean_interband_ε2_from_800_to_2500_nm": 41}, "ground_state": {"method": "r²SCAN", "program": "dft", "energy_above_hull_meV_per_atom": 0, "magnetic_order": "none"}, "notes_on_the_results": {"notes": ["The free electrons' plasma energy is 3.80 eV (3.5 along a, 4.4 along b and 3.4 along c). The plasmon is given for light polarised along b, where the crystal conducts best. That polarisation's ε₁ first rises through zero at 3.47 eV, but with an ε₂ of 7.8 that is too damped to count as a plasmon. The lowest zero that is sharp, or has little loss, is the plasmon at 13.32 eV.", "Up to 8 eV, the mean ε₂ of the transitions between bands has local peaks of 52 at 0.8 eV and 12 at 5.0 eV. For light polarised along b, the ε₂ of the transitions between bands is already over 1 at 0.3 eV, the lowest energy that is looked at, so no onset is given. A clear window, in which it stays under 1 just above the plasmon, is looked for only where the plasmon lies under 5 eV.", "At 633 nm, by axis, ε is −0.13 + 16i along a, −9.1 + 23i along b and −2.6 + 17i along c. Depending on the polarisation, it reflects 50% along a, 64% along b and 54% along c, a contrast of 14 points.", "The absorption of a small sphere of it in water has no strong, clear peak between 0.5 and 5 eV, but rises to 39 μm² per μm³ by 5 eV. The sphere's plasmon needs ε₁ near −3.5 and a small ε₂.", "From 1.98 eV to 3.46 eV, ε₁ is negative for one polarisation and positive for another, and that is the widest of several such stretches. But to count as hyperbolic it has to be larger in size than ε₂ in both, and no such range is 0.05 eV wide. Within that stretch it comes nearest at 2.88 eV, where ε is 5.4 + 12i along a, −3.2 + 11i along b and −1.1 + 9.7i along c."]}, "run_times": {"this_property": ["r²SCAN single point with independent-particle optics (4 atoms, 756 k-points, 43 empty bands): 42 min on 4 vCPUs (AMD EPYC)."]}}